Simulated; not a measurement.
{"material": "amorphous Si₃N₄", "defect": "C in place of N", "method": "These results are calculated by density functional theory, in the hybrid HSE06 unless a key names another functional. The film is modelled by 6 periodic cells, with no surface, which were chosen from 32 for a low energy, a wide gap and few dangling bonds. First learned NEP potentials quenched them from the melt at about 20 K/ps and a chosen density, with springs against gas molecules, and the learned PET-MAD-S 1.6 annealed those. r²SCAN then aged each by keeping whichever of over 100 local disturbances lowered it, and r²SCAN+rVV10 relaxed it to zero stress. Plain r²SCAN then relaxed its atoms once more. Each site is a random N atom of a cell. The film only relaxes about the defect, and isn't melted or annealed with it, so an impurity that was there during growth may be bonded otherwise. Our plane-wave PAW DFT code relaxed each charge at fixed volume and spin, first in r²SCAN (500 eV) from distorted starts and from the neighbouring charges' structures, and then in HSE06 (450 eV) from the best of those, at Γ. Spin–orbit coupling and zero-point motion are left out. Charged cells have Kumagai and Oba's correction, and vertical levels that of Gake et al., both in our own code, with the film's dielectric constants from perturbation theory in r²SCAN, at Γ in one to three of its cells.", "known_error": "In our tests, mostly on vacancies, H and main-group guests in oxides and nitrides, a site's thermodynamic level in HSE06 moved by 0.05 eV in VASP at the same structures (root mean square), by 0.2 in a cell four times as large, and by 0.2 with 60% more starts, which moved a mean of six sites by 0.1. Most hardly moved, and a few by 1 eV or more. Those starts moved HSE06's vertical levels by 0.4 eV, and formation energies in both HSE06 and r²SCAN by 0.2, apart from two sites in Si₃N₄. Where we compared them, HSE06's gaps of such cells lay from about 1.5 eV under measured ones (SiO₂ and AlN) to about 1 over (Nb₂O₅), so whether a level near an edge is in a real film's gap isn't settled.", "check_against_measurements": "We found no measured level of an identified defect in an amorphous nitride. In HSE06, eleven vertical levels in amorphous oxides were 0.9 eV from measured absorption, photoemission and detrapping energies (root mean square), which misses our bar of 0.6, though an absorption also has the attraction that these leave out. The error in a change was 1.2 eV, against 2.1 for predicting none. HSE06's thermodynamic levels in two silicate glasses failed against redox potentials in melts: under 80% of pairs were in order, and changes were worse than predicting none. A melt compensates each charge and these cells don't, and the errors follow the defect's charge, by about 1 eV for each unit.", "warnings": ["Some of these results are doubtful; see the notes after them."], "definitions": "A level is the Fermi level at which two relaxed charges are equal in energy, whatever barrier lies between them. A vertical level keeps the atoms of its first charge, and has no attraction between electron and hole. Each method's edges are its own highest filled and lowest empty levels of the same cell with nothing added. They can be tail states, and they and the film's own traps can lie on the miscoordinated atoms that a fast quench leaves. U is the level at which a charge gains an electron less that at which it loses one. It is given only at sites where every carrier is on or beside the defect, so its mean needn't be the difference of the mean levels. A carrier counts as spread if under about half of it lies in a sphere of 15 atoms' volume. So small a cell can't hold a shallow, hydrogen-like state. A state with no unpaired electron is spin-restricted. Each method has its own state of each charge, which is the lowest that it found, except that one with a spread carrier has to be 0.7 eV lower to count, and one with a carrier trapped elsewhere 0.5 eV. Charges that weren't tried can be lower, as the film itself can trap further carriers. A bond is any contact within 0.45 Å of the covalent radii's sum that no third atom bridges at over 80°. Formation energies have the Fermi level at the method's own valence edge, and exchange atoms with graphite and N₂ molecules. They leave out what the glass itself gained, where undoing the defect shows a gain. An atom's spin or share is that in its Voronoi cell.", "charges_tried": ["+2", "+1", "0", "−1"], "site": "6 of 6", "place_angstrom": [8.8, 4.0, 6.97], "bonds_of_the_N_that_was_there_in_r2scan": "Si at 1.69, Si at 1.70, Si at 1.73 Å", "the_host_cells_atoms_by_number_of_bonds_in_r2scan": {"N": {"2": 1, "3": 60, "4": 3}, "Si": {"4": 46, "5": 2}}, "structure_before_relaxing_made_from_the_r2scan_host": {"lattice_angstrom": [[10.866, -0.088, 0.295], [-0.088, 10.494, 0.04], [0.295, 0.04, 10.724]], "positions_angstrom": {"N1": [0.56, 8.47, 8.02], "N2": [6.77, 1.31, 4.65], "N3": [5.46, 4.02, 6.15], "N4": [11.08, 0.32, 6.67], "N5": [6.6, 5.44, 7.87], "N6": [0.58, 2.93, 6.94], "N7": [1.44, 10.17, 0.39], "N8": [7.88, 6.0, 10.3], "N9": [8.5, 2.17, 2.71], "N10": [9.16, 0.1, 4.57], "N11": [7.4, 5.54, 5.11], "N12": [10.14, 1.67, 0.5], "N13": [2.56, 9.46, 6.2], "N14": [0.53, 8.18, 5.36], "N15": [10.78, 8.97, 2.85], "N16": [2.85, 3.93, 5.92], "N17": [7.27, 5.29, 2.46], "N18": [3.77, 9.6, 8.88], "N19": [6.74, 8.08, 8.52], "N20": [9.9, 2.83, 4.82], "N21": [2.49, 5.02, 10.79], "N22": [3.82, 8.86, 0.98], "N23": [2.73, 0.16, 2.77], "N24": [8.17, 10.1, 2.03], "N25": [4.64, 6.51, 2.17], "N26": [5.17, 9.72, 3.69], "N27": [9.37, 2.07, 8.68], "N28": [5.74, 4.02, 1.01], "N29": [5.74, 1.39, 2.04], "N30": [5.2, 10.49, 7.02], "N31": [3.22, 2.82, 1.86], "N32": [2.08, 2.42, 10.16], "N33": [2.97, 1.57, 7.5], "N34": [4.16, 4.04, 8.75], "N35": [0.48, 3.46, 2.01], "N36": [10.99, 0.88, 2.86], "N37": [0.36, 0.39, 8.91], "N38": [8.87, 3.8, 0.54], "N39": [10.94, 6.4, 10.22], "N40": [3.0, 8.14, 3.52], "N41": [2.31, 6.0, 8.01], "N42": [2.71, 6.46, 5.18], "N43": [4.73, 4.79, 3.91], "N44": [5.19, 7.09, 4.96], "N45": [8.89, 6.88, 6.83], "N46": [2.33, 7.55, 10.11], "N47": [9.02, 7.32, 1.6], "N48": [9.65, 6.61, 4.09], "N49": [7.03, 9.1, 5.88], "N50": [7.68, 1.71, 10.8], "N51": [6.64, 2.66, 8.36], "N52": [9.05, 9.47, 7.54], "N53": [0.88, 6.53, 1.98], "N54": [0.31, 5.39, 5.89], "N55": [9.08, 8.6, 9.98], "N56": [6.46, 8.27, 0.68], "N57": [6.57, 10.36, 9.38], "N58": [4.82, 1.87, 10.21], "N59": [4.96, 6.52, 9.99], "N60": [7.26, 7.85, 3.43], "N61": [4.25, 1.96, 4.33], "N62": [1.7, 2.18, 4.42], "N63": [8.2, 1.24, 6.52], "Si64": [0.89, 9.34, 6.56], "Si65": [2.95, 9.13, 10.43], "Si66": [10.32, 6.74, 5.67], "Si67": [1.88, 3.47, 0.88], "Si68": [6.73, 0.32, 6.06], "Si69": [2.07, 5.41, 6.33], "Si70": [3.76, 9.37, 2.68], "Si71": [5.75, 5.49, 5.22], "Si72": [10.85, 1.45, 8.01], "Si73": [4.27, 3.53, 5.05], "Si74": [6.41, 1.53, 9.67], "Si75": [9.79, 2.87, 1.7], "Si76": [5.62, 3.99, 7.84], "Si77": [1.17, 6.35, 0.41], "Si78": [3.48, 2.45, 9.13], "Si79": [1.11, 10.22, 2.11], "Si80": [9.62, 10.22, 3.07], "Si81": [3.46, 5.54, 9.41], "Si82": [9.39, 6.96, 10.65], "Si83": [1.24, 7.14, 8.8], "Si84": [5.44, 9.52, 8.44], "Si85": [6.53, 6.42, 9.26], "Si86": [8.01, 6.3, 3.68], "Si87": [8.48, 1.75, 4.43], "Si88": [5.54, 5.07, 2.37], "Si89": [2.92, 1.78, 3.28], "Si90": [7.44, 4.7, 0.83], "Si91": [7.69, 8.43, 1.91], "Si92": [6.12, 8.46, 4.52], "Si93": [4.84, 7.47, 0.77], "Si94": [11.19, 2.34, 3.77], "Si95": [7.95, 5.44, 6.74], "Si96": [9.18, 2.37, 10.31], "Si97": [10.43, 7.3, 2.68], "Si98": [4.79, 2.54, 1.08], "Si99": [10.35, 3.78, 6.24], "Si100": [3.87, 6.66, 3.83], "Si101": [8.17, 2.56, 7.61], "Si102": [7.41, 8.99, 9.97], "Si103": [7.93, 8.29, 7.11], "Si104": [7.45, 1.14, 1.7], "Si105": [10.16, 9.35, 8.9], "Si106": [2.25, 8.09, 5.03], "Si107": [3.48, 10.44, 7.3], "Si108": [5.49, 0.96, 3.66], "Si109": [2.04, 2.47, 6.17], "Si110": [0.99, 1.05, 10.33], "Si111": [9.46, 0.06, 6.2], "C112": [8.8, 4.0, 6.97]}}, "gap_in_hse06_ev": 3.91, "gap_in_r2scan_ev": 3.02, "levels": [{"charges": "+2/+1", "above_valence_edge_in_hse06_ev": -0.56, "below_conduction_edge_in_hse06_ev": 4.47, "above_valence_edge_in_r2scan_ev": -0.98, "notes_on_hse06": ["Here it lies below the valence edge, so charge +2 is at best metastable.", "Here a carrier lies mainly on the film's atoms beyond the defect's first neighbours at charge +2 and +1, in a trap that the film has anyway or that the defect made."]}, {"charges": "+1/0", "above_valence_edge_in_hse06_ev": 0.27, "below_conduction_edge_in_hse06_ev": 3.64, "above_valence_edge_in_r2scan_ev": -0.22, "notes_on_hse06": ["Here a carrier lies mainly on the film's atoms beyond the defect's first neighbours at charge +1, in a trap that the film has anyway or that the defect made."]}, {"charges": "0/−1", "above_valence_edge_in_hse06_ev": 1.3, "below_conduction_edge_in_hse06_ev": 2.61, "above_valence_edge_in_r2scan_ev": 0.76}], "vertical_levels": [{"from_charge": "0", "to_charge": "−1", "above_valence_edge_in_hse06_ev": 2.19, "below_conduction_edge_in_hse06_ev": 1.72}, {"from_charge": "−1", "to_charge": "0", "above_valence_edge_in_hse06_ev": 0.45, "below_conduction_edge_in_hse06_ev": 3.46}], "states_in_hse06": [{"charge": "+2", "unpaired_electrons": 1, "carriers": "some trapped elsewhere in the film", "formation_energy_in_r2scan_ev": 5.01, "correction_included_in_hse06_ev": 0.83, "bonds_of_the_added_C": "Si at 1.76, Si at 1.78, Si at 1.79 Å", "atoms_with_most_spin": [{"atom": "N53", "spin": 0.77, "from_the_added_atom_angstrom": 6.0, "bonds": "Si at 1.68, Si at 1.70 Å"}, {"atom": "C112", "spin": -0.73}, {"atom": "N42", "spin": 0.6, "from_the_added_atom_angstrom": 5.6, "bonds": "Si at 1.75, Si at 1.76, Si at 1.87 Å"}, {"atom": "N44", "spin": 0.25, "from_the_added_atom_angstrom": 5.2, "bonds": "Si at 1.74, Si at 1.76, Si at 1.79 Å"}], "other_minima": [{"uncorrected_energy_over_this_in_hse06_ev": 0.02, "unpaired_electrons": 3}], "unpaired_electrons_tried_in_either_method": [1, 3], "starts": {"HSE06": 3, "r²SCAN": 12}, "largest_force_ev_per_angstrom": 0.027}, {"charge": "+1", "unpaired_electrons": 2, "carriers": "some trapped elsewhere in the film", "lowest_of_the_charges_tried_at_fermi_levels": "below 0.27 eV", "formation_energy_in_r2scan_ev": 4.03, "correction_included_in_hse06_ev": 0.23, "bonds_of_the_added_C": "Si at 1.76, Si at 1.77, Si at 1.79 Å", "atoms_with_most_spin": [{"atom": "N53", "spin": 0.77, "from_the_added_atom_angstrom": 6.1, "bonds": "Si at 1.68, Si at 1.70 Å"}, {"atom": "C112", "spin": 0.74}], "other_minima": [{"uncorrected_energy_over_this_in_hse06_ev": 0.75, "unpaired_electrons": 0, "carriers": "on or beside the defect"}], "unpaired_electrons_tried_in_either_method": [0, 2], "starts": {"HSE06": 3, "r²SCAN": 12}, "largest_force_ev_per_angstrom": 0.008}, {"charge": "0", "unpaired_electrons": 1, "carriers": "on or beside the defect", "lowest_of_the_charges_tried_at_fermi_levels": "above 0.27 eV and below 1.30 eV", "formation_energy_in_r2scan_ev": 3.81, "bonds_of_the_added_C": "Si at 1.76, Si at 1.77, Si at 1.79 Å", "atoms_with_most_spin": [{"atom": "C112", "spin": 0.74}], "unpaired_electrons_tried_in_either_method": [1], "starts": {"HSE06": 1, "r²SCAN": 11}, "largest_force_ev_per_angstrom": 0.031}, {"charge": "−1", "unpaired_electrons": 0, "lowest_of_the_charges_tried_at_fermi_levels": "above 1.30 eV", "formation_energy_in_r2scan_ev": 4.57, "correction_included_in_hse06_ev": 0.22, "bonds_of_the_added_C": "Si at 1.70, Si at 1.71, Si at 1.73 Å", "unpaired_electrons_tried_in_either_method": [0], "starts": {"HSE06": 1, "r²SCAN": 6}, "largest_force_ev_per_angstrom": 0.037}], "notes_on_the_results": {"warnings": ["In Si₃N₄, in both HSE06 and r²SCAN, a longer search lowered a few sites of defects in place of N by 2 eV or more, as the network rebonded about them, so these formation energies are the least settled."]}}